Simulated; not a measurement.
{"formula": "W5B21", "space_group": "P6_3/m", "property": "the elastic constants, and the bulk, shear and Young's moduli", "method": {"name": "small strains, starting from the crystal as relaxed in revTPSS", "program": "VASP 6.6.1", "run_in": "revTPSS", "as_run": ["VASP strained the relaxed crystal, in revTPSS."], "by_quantity": ["elastic constant C₁₁, elastic constant C₁₂, elastic constant C₁₃, elastic constant C₃₃, elastic constant C₄₄, elastic constant C₆₆: revTPSS; in the model cell's axes, which needn't be the real crystal's"], "in_general": "The cell is strained slightly along each independent direction, its atoms are relaxed, and the elastic constants are read from the stresses, in the ground state's own method and magnetic order. The moduli are Hill's means for a dense polycrystal at 0 K. They say how a perfect crystal gives at first, and nothing of when it yields or breaks. Our DFT code, VASP or ABINIT gives the forces and stresses, and our own scripts fit the constants to them. Outside our DFT code they also relax the atoms, and they correct VASP's stress for its cutoff.", "caveats": ["The compound usually called WB₄ is really about WB₄.₂, with triangles of B in place of a third of the W on one site, at random. This is an ordered model of it. Stoichiometric WB₄, made under high pressure, is calculated apart."]}, "notes": ["VASP strained the relaxed crystal, in revTPSS."], "values": {"bulk_modulus_in_GPa": 297, "shear_modulus_in_GPa": 254, "Young's_modulus_in_GPa": 593}, "structure": {"cell": {"a": 8.954, "c": 6.311}, "sites": [["W", "2a", 0, 0, 0.25], ["W", "2c", "1/3", "2/3", 0.25], ["W", "6h", -0.0018, 0.3348, 0.25], ["B", "6h", 0.5475, 0.336, 0.25], ["B", "12i", 0.1109, 0.2228, 0.0019], ["B", "12i", 0.1108, 0.5541, -0.0045], ["B", "12i", 0.2199, 0.4439, -0.0032]], "relaxed_in": "revTPSS", "starting_structure": "a guess, made by ordering the partly filled sites of the structure that Lech et al. measured in 2015"}, "notes_on_the_results": {"notes": ["Elastic constants in GPa (atoms relaxed under strains of about 2%, x along a and y in the plane of a and b): C₁₁ = 635, C₁₂ = 114, C₁₃ = 154, C₃₃ = 557, C₄₄ = 274.", "A polycrystal, by Hill's mean: bulk modulus 297 GPa, shear modulus 254 GPa, Young's modulus 593 GPa, Poisson's ratio 0.17."]}, "run_times": {"this_calculation": ["The learned potential PET-OMat, finite-difference Hessian to precondition DFT's relaxation, 4 runs (52 atoms): 12 to 26 s each on 4 vCPUs (AMD EPYC), summing to 75 s.", "VASP, revTPSS relaxation in a fixed cell for the elastic constants, 4 runs (52 atoms, 441 k-points): from 23 min (4 steps) to 4.1 h (7 steps) on 32 vCPUs (AMD EPYC), summing to 8.4 h.", "Together these used 269 vCPU-hours."]}}